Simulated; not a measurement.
{"formula": "YAgSn2S4", "space_group": "P2/m", "property": "band gap", "method": {"name": "HSE06, without phonons or spin–orbit coupling, but for the values that name the coupling", "program": "dft", "known_error": "In our tests on 80 compounds of Cu or Ag, HSE06 missed the measured gap by 0.35 eV on average, and was usually too narrow."}, "notes": ["The change that spin–orbit coupling makes to the gap is from HSE06 made self-consistent with it.", "Coordinates of k are in the reciprocal axes of the conventional cell."], "values": {"band_gap_eV": 1.13, "gap_type": "indirect", "valence_top_at": "zone-boundary point k = (0, 0.5, 0)", "conduction_bottom_at": "zone-boundary point k = (0, 0, 0.5)", "least_direct_gap_eV": 1.34, "least_direct_gap_at": "zone-boundary point k = (0, 0, 0.5)", "band_gap_with_spin_orbit_eV": 1.1, "least_direct_gap_with_spin_orbit_eV": 1.31}, "structure": {"cell": {"a": 6.853, "b": 4.02, "c": 7.111, "beta": 109.16}, "sites": [["Ag", "1a", 0, 0, 0], ["Y", "1e", 0.5, 0.5, 0], ["Sn", "1f", 0, 0.5, 0.5], ["Sn", "1g", 0.5, 0, 0.5], ["S", "2m", 0.2632, 0, 0.7649], ["S", "2n", 0.2519, 0.5, 0.2365]], "relaxed_in": "r²SCAN", "starting_structure": "a calculated one from the Alexandria database"}, "ground_state": {"method": "r²SCAN", "program": "dft", "energy_above_hull_meV_per_atom": 119, "band_gap_eV": 0.77, "band_gap_with_spin_orbit_eV": 0.74, "magnetic_order": "none"}, "run_times": {"this_property": ["HSE06 single point with band energies (8 atoms, 80 k-points, bands at 6 k-points): 20 s on 16 vCPUs (AMD EPYC).", "HSE06 single point, 2 runs (8 atoms): 8 s (24 k-points) and 12 s (80 k-points) on 16 vCPUs (AMD EPYC).", "HSE06+SOC single point (8 atoms, 24 k-points): 33 s on 16 vCPUs (AMD EPYC).", "Together these used 19 vCPU-minutes."]}}